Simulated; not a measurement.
{"formula": "ZnFe2V3O11", "space_group": "P-1", "property": "orbital make-up of the electronic states", "method": {"name": "r²SCAN+U (U = 2.5 eV on Fe and 1 eV on V), with Löwdin's projections of the states", "program": "our DFT code", "known_error": "In our tests on eleven compounds of Cr to Ni, VASP's U, which acts on other orbitals than our DFT code's, gave the d states 1 to 9 points more of the valence edge, in one made the lowest empty state another band's, and moved the d states' centre up by up to 0.4 eV and the anion's p down by up to 0.6 in the five where those were compared, while another choice of orbitals often changes a share by 10 to 60% of itself."}, "notes": ["Our DFT code projects the states on free atoms' orbitals, made orthogonal by Löwdin's method, and our own script averages over energy, so counts and shares are approximate.", "A shell's centre is the mean energy of the middle 80% of its filled states, over all its element's atoms, and its marks are the means around their 10% and 90% points. Its count includes its share of the bonds, so a formally empty shell has one too.", "What a shell has below the lowest energy that is counted, as in the 2s bands of N, O and F, is left out, so its count can be short.", "In our tests against measurement (in arXiv:1505.05245 and arXiv:2007.11150), r²SCAN put the d states of Zn and Cd 1.6 to 3.2 eV too high.", "Energies are from the valence-band top, and states are counted down to −12 eV, or −17 for Zn 3d. A shell may have gaps between its marks, so its centre is a mean and needn't be a level. Weight in a distant band can pull a mark far out, and the centre too.", "The U lowers the filled states of the shell that it acts on and raises the empty ones, so these figures depend on its size.", "The shares of the highest filled and the lowest empty state are means over any states that are degenerate with them. Those within 0.3 eV can differ, since a flatter band nearby can outweigh that state.", "The rest of the states lies in shells that aren't named, such as most elements' outer s, or in no orbital, as between the atoms. Most metals' empty p shells aren't projected on, so their neighbours' counts and shares take in part of that weight.", "The remaining notes are on the crystal's structure and ground state.", "In our tests on oxides, the gap in r²SCAN with a U missed measured ones by 0.5 eV on average, and was about as often too wide as too narrow.", "r²SCAN+U can choose the wrong magnetic order, or give one to a crystal that really has none."], "caution": "The crystal's structure or ground state is in some doubt; see the notes after the results.", "structure": {"cell": {"a": 6.421, "b": 6.813, "c": 10.145, "alpha": 96.71, "beta": 103.4, "gamma": 101.2}, "sites": [["Zn", "2i", 0.198, 0.1742, 0.0104], ["Fe", "2i", 0.2608, 0.5086, 0.2735], ["Fe", "2i", 0.3249, 0.1212, 0.661], ["V", "2i", 0.1745, 0.9931, 0.3009], ["V", "2i", 0.1902, 0.5741, 0.6254], ["V", "2i", 0.2409, 0.6748, 0.9684], ["O", "2i", 0.1079, 0.1206, 0.7647], ["O", "2i", 0.1106, 0.5686, 0.7952], ["O", "2i", 0.1235, 0.8668, 0.0219], ["O", "2i", 0.1263, 0.5151, 0.4351], ["O", "2i", 0.2066, 0.0783, 0.4687], ["O", "2i", 0.2268, 0.4863, 0.0671], ["O", "2i", 0.2384, 0.1992, 0.2305], ["O", "2i", 0.3049, 0.8192, 0.652], ["O", "2i", 0.3571, 0.8306, 0.2925], ["O", "2i", 0.3838, 0.4302, 0.664], ["O", "2i", 0.4989, 0.2167, 0.0111]], "relaxed_in": "r²SCAN+U (U = 2.5 eV on Fe and 1 eV on V)", "starting_structure": "a calculated one from the Materials Project"}, "values": {"filled_shells": {"Zn 3d": {"electrons_per_atom": 9.9, "centre_eV": -5.61, "lower_mark_eV": -6.7, "upper_mark_eV": -3.3}, "Fe 3d": {"electrons_per_atom": 5.9, "centre_eV": -5.37, "lower_mark_eV": -8.3, "upper_mark_eV": -1.2}, "V 3d": {"electrons_per_atom": 2.9, "centre_eV": -4.97, "lower_mark_eV": -6.6, "upper_mark_eV": -3.0}, "O 2p": {"electrons_per_atom": 4.9, "centre_eV": -4.17, "lower_mark_eV": -6.5, "upper_mark_eV": -2.2}}, "shares_within_0.3_eV_of_the_valence_band_top_percent": {"Fe 3d": 87, "O 2p": 7, "V 3d": 5, "the rest": 1}, "shares_within_0.3_eV_of_the_conduction_band_bottom_percent": {"Fe 3d": 64, "V 3d": 25, "O 2p": 8, "the rest": 2}, "shares_of_the_highest_filled_state_percent": {"Fe 3d": 87, "O 2p": 8, "V 3d": 4, "the rest": 1}, "shares_of_the_lowest_empty_state_percent": {"Fe 3d": 59, "V 3d": 32, "O 2p": 7, "the rest": 2}}, "ground_state": {"method": "r²SCAN+U", "program": "our DFT code", "energy_above_hull_meV_per_atom": 18, "magnetic_order": "antiferromagnetic"}, "notes_on_the_results": {"notes": ["The remaining notes are on the crystal's structure and ground state.", "The electrons with a U may settle in several states, and this is the lowest that a search found in this cell."]}, "run_times": {"this_property": ["Our DFT code, r²SCAN+U single point with density of states (34 atoms, 75 k-points, 486-point k-mesh for the density of states, spin-polarised): 13 min on 16 vCPUs (AMD EPYC)."]}}